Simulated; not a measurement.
{"formula": "YAl3N4", "space_group": "Cm", "property": "a dopant's or impurity's charge states, levels and formation energy", "of": {"defect": "interstitial Cl"}, "series": ["Guests between the atoms in YAl3N4 (Cm)", "Cl between the atoms in different crystals"], "results": {"r²SCAN": {"method": {"name": "r²SCAN supercell at one k-point, searched from several starting structures in PBEsol, corrected for its size, and set against HSE06's band edges", "program": "VASP 6.6.1 for the supercells and the alignment of the band edges, and our DFT code for the host's permittivities, gap in HSE06 and competing phases, with our own scripts for the search, the relaxations and the size correction", "known_error": "As it's run here, against 10 measured levels of interstitials (all in Si or Ge), this method was 0.08 eV off on average, or 7% of the gap (18% at worst), where guessing mid-gap is 27% off. Any that it didn't find in the gap (2) count as at its edge. That passed our mark. The tests of the method as it's run here weren't blind: the calculation, and our rules for which values count, were refined after results on those cases had been seen, though nothing was fitted to them. Formation energies were checked only for 8 interstitial 3d metals in Si, and were 0.43 eV (16%) from measured ones on average, and mostly too low.", "formation_energies": "They are VASP's, and aren't shifted to our DFT code's, since no repeat in that code gave one. Only one of the host's elements is set by our DFT code's formation energy of the host. VASP's PAW files here are lighter, and on 247 binary compounds such files' formation energies differed from our DFT code's by 2% on average, but by up to 0.6 eV an ion in oxides."}, "values": {"stable_charges": null, "transition_levels": null, "formation_energy_with_fermi_level_at_valence_band_top_eV": null, "formation_energy_with_fermi_level_in_mid_gap_eV": null}}, "HSE06": {"method": {"name": "HSE06 supercell at one k-point, with the atoms relaxed from where r²SCAN left them after a search in PBEsol, and also from where the other hybrid did, and corrected for its size", "program": "Our DFT code, after the semilocal runs in VASP 6.6.1, with our own scripts for the search, the relaxations and the size correction", "known_error": "As it's run here, against 9 measured levels of interstitials (all in Si or Ge), this method was 0.13 eV off on average, or 12% of the gap (28% at worst), where guessing mid-gap is 26% off. Any that it didn't find in the gap (2) count as at its edge. That missed our pass mark, since it lacked over a fifth of the levels. It gave no value for 1 more. The tests of the method as it's run here weren't blind: the calculation, and our rules for which values count, were refined after results on those cases had been seen, though nothing was fitted to them."}, "values": {"stable_charges": null, "transition_levels": null}}, "DD-RSH-CAM": {"method": {"name": "DD-RSH-CAM supercell at one k-point, with the atoms relaxed from where r²SCAN left them after a search in PBEsol, and also from where the other hybrid did, and corrected for its size", "program": "Our DFT code, after the semilocal runs in VASP 6.6.1, with our own scripts for the search, the relaxations and the size correction", "known_error": "As it's run here, against 9 measured levels of interstitials (all in Si or Ge), this method was 0.23 eV off on average, or 20% of the gap (54% at worst), and mostly too high, where guessing mid-gap is 26% off. Any that it didn't find in the gap (2) count as at its edge. That missed our pass mark, since it lacked over a fifth of the levels. It gave no value for 1 more. The tests of the method as it's run here weren't blind: the calculation, and our rules for which values count, were refined after results on those cases had been seen, though nothing was fitted to them."}, "values": {"stable_charges": null, "transition_levels": null}}}, "explaining_quantities": {"about": "These are for the first supercell, and the charges that came out stable, except those whose energy is only an estimate. Each functional relaxes from the last one's structure, and stops once it's predicted to gain under 8 meV more (16 in r²SCAN, after its first step), so distances may be a few hundredths of an Å off its own minimum, or still the last one's. One k-point can split bonds that should be equal, by as much as 6% for a soft centre in a narrow gap, and so a splitting of that size doesn't show a real distortion. A guest's move off its site may be false too. Orbitals are Kohn–Sham ones at the supercell's one k-point, which misses the band edges, and count from that functional's own valence-band top with no correction for the cell's charge, so they aren't transition levels. The nearest atoms needn't all be bonded.", "host_band_edges_on_r²SCAN's_structure_with_the_mean_potentials_aligned": {"r²SCAN": {"valence_band_top_eV": 0.0, "conduction_band_bottom_eV": 2.99}, "HSE06": {"valence_band_top_eV": -0.67, "conduction_band_bottom_eV": 3.04}}, "r²SCAN": {"moments_and_shares": "within VASP's atomic spheres", "by_charge": {"+1": {"is_settled": false, "nearest_atoms_Å": {"N": [1.72, 2.47], "Al": [2.32, 2.52]}, "largest_move_of_a_host_atom_Å": 1.09, "the_cell's_moment_μB": 0, "highest_filled_orbital": {"eV": -0.16, "percent_on_the_guest": 0}, "lowest_empty_orbital": {"eV": 3.4}}, "0": {"is_settled": false, "nearest_atoms_Å": {"N": [2.26, 2.54], "Al": [2.33, 2.39], "Y": [2.8]}, "largest_move_of_a_host_atom_Å": 1.22, "the_cell's_moment_μB": 1, "moment_on_the_guest_μB": 0.2, "highest_filled_orbital": {"eV": 0.26}, "lowest_empty_orbital": {"eV": 1.84, "percent_on_the_guest": 24}}, "-1": {"is_settled": false, "nearest_atoms_Å": {"Al": [2.31, 2.52, 2.53], "N": [2.52, 2.63, 2.63], "Y": [2.73, 2.78]}, "largest_move_of_a_host_atom_Å": 1.21, "the_cell's_moment_μB": 0, "highest_filled_orbital": {"eV": 0.52, "percent_on_the_guest": 16}, "lowest_empty_orbital": {"eV": 3.67, "percent_on_the_guest": 1}}}}, "HSE06": {"moments_and_shares": "Hirshfeld's and Voronoi's, in our DFT code", "by_charge": {"+1": {"is_settled": false, "nearest_atoms_Å": {"N": [1.69, 2.48], "Al": [2.34, 2.52]}, "largest_move_of_a_host_atom_Å": 1.09, "the_cell's_moment_μB": 0, "highest_filled_orbital": {"eV": -0.17, "percent_on_the_guest": 0}, "lowest_empty_orbital": {"eV": 4.38, "percent_on_the_guest": 5}}, "0": {"is_settled": false, "nearest_atoms_Å": {"N": [2.56], "Al": [2.33, 2.41]}, "largest_move_of_a_host_atom_Å": 1.21, "the_cell's_moment_μB": 1, "moment_on_the_guest_μB": 0.23, "highest_filled_orbital": {"eV": 0.36}, "lowest_empty_orbital": {"eV": 2.9}}, "-1": {"is_settled": false, "nearest_atoms_Å": {"Al": [2.31, 2.53, 2.53], "N": [2.52, 2.64, 2.64], "Y": [2.73, 2.78]}, "largest_move_of_a_host_atom_Å": 1.2, "the_cell's_moment_μB": 0, "highest_filled_orbital": {"eV": 0.53, "percent_on_the_guest": 14}, "lowest_empty_orbital": {"eV": 4.45, "percent_on_the_guest": 1}}}}, "DD-RSH-CAM": {"moments_and_shares": "Hirshfeld's and Voronoi's, in our DFT code", "by_charge": {"+1": {"is_settled": false, "nearest_atoms_Å": {"N": [1.69, 2.55], "Al": [2.38, 2.58]}, "largest_move_of_a_host_atom_Å": 1.05, "the_cell's_moment_μB": 0, "highest_filled_orbital": {"eV": -0.17, "percent_on_the_guest": 0}, "lowest_empty_orbital": {"eV": 5.02, "percent_on_the_guest": 3}}, "0": {"is_settled": false, "nearest_atoms_Å": {"N": [2.23, 2.56], "Al": [2.33, 2.42], "Y": [2.79]}, "largest_move_of_a_host_atom_Å": 1.22, "the_cell's_moment_μB": 1, "moment_on_the_guest_μB": 0.21, "highest_filled_orbital": {"eV": 0.22}, "lowest_empty_orbital": {"eV": 3.86, "percent_on_the_guest": 20}}, "-1": {"is_settled": false, "nearest_atoms_Å": {"Al": [2.3, 2.55, 2.55], "N": [2.52, 2.64, 2.64], "Y": [2.73, 2.78]}, "largest_move_of_a_host_atom_Å": 1.22, "the_cell's_moment_μB": 0, "highest_filled_orbital": {"eV": 0.54, "percent_on_the_guest": 14}, "lowest_empty_orbital": {"eV": 5.07, "percent_on_the_guest": 1}}}}}, "structure": {"host": {"relaxed_in": "r²SCAN", "relaxed_by": "our DFT code", "cell": {"a": 11.845, "b": 3.271, "c": 5.736, "beta": 118.34}, "sites": [["Y", "2a", 0, 0, 0], ["Al", "2a", 0.2359, 0, 0.8852], ["Al", "2a", 0.4979, 0, 0.4855], ["Al", "2a", 0.7508, 0, 0.414], ["N", "2a", 0.053, 0, 0.6809], ["N", "2a", 0.3036, 0, 0.2896], ["N", "2a", 0.5731, 0, 0.2669], ["N", "2a", 0.7878, 0, 0.784]], "starting_structure": "an ordered model of a disordered alloy, made by putting other elements into a structure from the Materials Project or the Crystallography Open Database and relaxing it with the learned potential PET-OMat"}, "defect_in_r²SCAN": {"supercell_vectors_Å": [[0.0, -9.812, 0.0], [9.133, 0.0, 5.029], [-8.634, -4.906, 5.067]], "the_16_nearest_atoms_from_the_guest_by_charge_Å": {"+1, not settled": [["N", -1.72, -0.01, 0.01], ["Al", 1.62, -0.01, 1.66], ["N", 2.47, 0.0, 0.05], ["Al", -0.87, 0.0, -2.36], ["Y", 1.94, 1.59, -1.29], ["Y", 1.93, -1.6, -1.29], ["N", 0.98, 1.67, 2.24], ["Al", -2.28, 1.73, 0.79], ["N", 0.98, -1.68, 2.24], ["Al", -2.28, -1.74, 0.79], ["N", 0.03, -1.64, -2.51], ["N", 0.03, 1.63, -2.52], ["N", -1.13, 3.23, 0.17], ["N", -1.12, -3.23, 0.16], ["Al", 0.71, 3.24, 1.17], ["Al", 0.72, -3.25, 1.17]], "0, not settled": [["N", -1.69, -1.14, -0.96], ["Al", 1.83, -0.99, 1.05], ["Al", -2.3, 0.63, -0.06], ["N", 1.49, 0.63, 1.97], ["Y", 2.03, 0.56, -1.84], ["N", -1.56, 2.24, -0.86], ["N", 2.64, -1.04, -0.58], ["Y", -0.51, 0.59, 2.8], ["Al", -0.82, -1.06, -2.75], ["Al", 1.83, 2.21, 1.08], ["N", 0.11, 0.58, -3.1], ["N", -2.61, 0.59, 1.81], ["N", 1.13, -2.69, 1.55], ["N", 2.54, 2.18, -0.57], ["Al", -2.1, -2.75, 0.08], ["Al", -0.81, 2.22, -2.63]], "-1, not settled": [["Al", -2.3, 0.0, -0.19], ["N", 1.49, 0.0, 2.03], ["Al", 1.74, -1.54, 1.0], ["Al", 1.74, 1.54, 1.0], ["N", -1.72, -1.72, -1.02], ["N", -1.72, 1.71, -1.02], ["Y", 1.94, 0.0, -1.93], ["Y", -0.58, 0.0, 2.71], ["N", 2.49, -1.61, -0.65], ["N", 2.49, 1.61, -0.65], ["N", 0.02, 0.0, -3.19], ["N", -2.7, 0.0, 1.7], ["Al", -0.91, 1.64, -2.74], ["Al", -0.91, -1.64, -2.75], ["N", 1.03, -3.26, 1.45], ["N", 1.03, 3.26, 1.45]]}}}, "notes": {"on all the methods": ["Charges from +1 to −1 were calculated, in a supercell of 72 atoms whose images lie 9.8 Å apart. There, at one mean-value k-point, away from Γ, VASP relaxed 54 defect structures with PBEsol, and then, with r²SCAN, the best at each charge that the defect held. A relaxation stops, often at its first step in the second functional, once it is predicted to gain under 4 meV more in the first or 8 meV in the second (16 after its first step), and that gain is counted. One that runs out of steps may have up to 50 meV left. The size correction (after Kumagai and Oba) uses a static permittivity of 9.7 to 11.6 by axis.", "Only its likeliest places were calculated, so a lower one may have been missed.", "A guest that takes a host atom's site, and leaves that atom between the others, can count as this defect too, but the search often misses such forms. The values aren't compared with those of the two as separate defects, which may cost less.", "Only the nearest neighbours are listed, so longer bonds may be left out.", "Every value leaves out spin–orbit coupling, which in r²SCAN hardly changes the host's gap.", "The host was relaxed with its symmetry kept. On a coarser k-mesh that both codes took, VASP's gap with the supercell's PAW files differs from our DFT code's in HSE06 by −0.021 eV (−0.6%), and in DD-RSH-CAM by −0.032 eV (−0.8%).", "DD-RSH-CAM's share of exact exchange comes from the electronic permittivity in r²SCAN, and wasn't made self-consistent. Fitted to the screening in the random-phase approximation on r²SCAN's bands, its inverse range is 1.39 Å⁻¹.", "The search can miss a lower structure. In the quickest 59 settled defects of a random sample, twelve further random starting structures at each charge that they held lowered the least energy at some Fermi level by over 0.1 eV in 8, in r²SCAN's first supercell, and by up to 1.3 eV (26% of that gap). This record's search had no such random structures.", "To scale any error here, 0.1 eV is 2.7% of this crystal's gap in HSE06. The tests and other runs of ours that the methods' notes cite mostly used earlier builds of the programs."], "on r²SCAN": ["The band edges are HSE06's, by our DFT code, 3.7 eV apart, with the top placed by VASP. Aligned by the mean electrostatic potential, HSE06's valence-band top lies 0.67 eV below r²SCAN's, and its conduction-band bottom 0.05 eV above r²SCAN's, whose gap is 2.99 eV with the supercell's settings. Unless it is said below, a deep level stays put while those edges move, so its depth changes by that edge's shift.", "The defect's levels aren't settled, since at a charge of −1 a rearrangement reached the far half of the cell. Started from the same rearrangement, the perfect supercell gains nothing that matters in PBEsol, so the rearrangement is the defect's own, and reaches too far for this cell.", "The study goes on without counting those runs of the defect, so none of the numbers below is settled.", "At a charge of −1, it has 3 Al at 2.31 to 2.53 Å, 3 N at 2.52 to 2.63 Å and 2 Y at 2.73 to 2.78 Å, and 2 Al atoms have moved 1.2 Å off their sites. At a charge of 0, with one unpaired electron and 75% of the atoms' spin on one N and one Cl, it has 2 N at 2.26 to 2.54 Å and 2 Al at 2.33 to 2.39 Å, and 2 Al atoms have moved 1.2 Å off their sites. At a charge of +1, it has 1 N at 1.72 Å, and one Al atom has moved 1.1 Å away from it.", "Formation energy, not settled: 4.31 eV with the Fermi level in mid-gap (2.81 eV at the valence-band top and 2.46 eV at the conduction-band bottom), under the conditions of growth that favour the defect most, with a chemical potential, counted from the element at 0 K, of −2.64 eV for Cl, in equilibrium with N₂ gas at 1000 K and 1 bar, solid YN from the Materials Project and solid Y₂NCl₃ from the Materials Project. These energies put the crystal 276 meV per atom above its competing phases of other formulas, so it is taken as level with them, which narrows the chemical potentials' range or fixes them.", "At a charge of 0 the defect can capture an electron from the conduction-band bottom, which frees 1.93 eV. Its luminescence isn't settled, since its levels aren't, so these numbers are only for information. The atoms then move, by 4.0 amu^½ Å in mass-weighted distance, and give 1.29 eV to phonons, so the emission peaks at 0.63 eV. Of that relaxation, 0.20 eV is the correction for the cell's size, mostly for the ions' polarisation beyond it. The motion and its forces are only those within the cell. By the forces that set off that motion, the phonons' mean energy is 60 meV, and so the Huang–Rhys factor is 22. That makes the band 0.66 eV wide at half its height in the cold, and 0.72 eV at 300 K. The two states' parabolas cross 0.08 eV up, which is the classical barrier to capture without light. Any error in HSE06's gap passes into these energies.", "At a charge of −1 at least one starting structure didn't settle, or moved atoms too far out for this cell, and is left out. The search stops at a charge of −1, though the defect may have room for more electrons. So a level may be missing, and the formation energy too high where the Fermi level is high. Runs beyond it were made, but some didn't settle or moved atoms too far out for this cell.", "These further numbers aren't settled. Another state at a charge of −1 isn't counted, since a rearrangement reached the far half of the cell. If it is counted, then by r²SCAN's own states, at +1, 0 and −1, (+1/−1) lies 1.22 eV above the valence-band top. The formation energy in mid-gap is then 3.39 eV, under the conditions of growth that favour the defect most.", "The chemical potentials rest on energies at 0 K in r²SCAN, by our DFT code, of the elements, the host and any competing phases, each relaxed within its symmetry and searched for lower magnetic states in small cells. Those phases were picked from lists of known and predicted crystals by earlier calculations and learned potentials' estimates, so one may have been missed. Unmeasured cells that seem to be only the host with a little of the guest weren't counted."], "on HSE06": ["The defect's levels aren't settled, since at a charge of −1 a rearrangement reached the far half of the cell. Started from the same rearrangement, the perfect supercell gains nothing that matters in PBEsol, so the rearrangement is the defect's own, and reaches too far for this cell. The study goes on without counting those runs of the defect, so none of the numbers below is settled.", "Our DFT code then relaxed the perfect cell and six of the defect's structures in HSE06, on the same lattice. The perfect cell's atoms moved by up to 0.01 Å, which gained 0.02 eV, and the defect's structures were given the same moves beforehand. The valence-band top and the gap of 3.73 eV are HSE06's by our DFT code for the crystal's own cell, whose atoms were relaxed likewise, but on a k-mesh and with its symmetry kept. That widened the gap by 0.02 eV.", "At each structure's end our DFT code searched for a lower electronic state, with the net spin free. The atoms were held in that search, so it can miss a state that is lower only once they have moved. For the states that count it found none more than 0.03 eV lower.", "At a charge of +1 the defect was also relaxed from the structure and spin that it has in DD-RSH-CAM, which gave no clearly lower state that it holds tightly.", "At a charge of −1, it has 3 Al at 2.31 to 2.53 Å, 3 N at 2.52 to 2.64 Å and 2 Y at 2.73 to 2.78 Å, and 2 Al atoms have moved 1.2 Å off their sites. At a charge of +1, it has 1 N at 1.69 Å, and one Al atom has moved 1.1 Å away from it.", "The defect's own relaxation in HSE06 gained 0.03 eV at +1, 0.03 eV at 0 and 0.02 eV at −1.", "At a charge of 0 the defect can capture an electron from the conduction-band bottom, which frees 2.08 eV. Its luminescence isn't settled, since its levels aren't, so these numbers are only for information. The atoms then move, by 4.3 amu^½ Å in mass-weighted distance, and give 1.45 eV to phonons, so the emission peaks at 0.63 eV. Of that relaxation, 0.20 eV is the correction for the cell's size, mostly for the ions' polarisation beyond it. The motion and its forces are only those within the cell. By the forces that set off that motion, the phonons' mean energy is 63 meV, and so the Huang–Rhys factor is 23. That makes the band 0.71 eV wide at half its height in the cold, and 0.77 eV at 300 K. The two states' parabolas cross 0.07 eV up, which is the classical barrier to capture without light. Any error in HSE06's gap passes into these energies.", "At a charge of −1 at least one starting structure didn't settle, or moved atoms too far out for this cell, and is left out. The search stops at a charge of −1, though the defect may have room for more electrons. So a level may be missing where the Fermi level is high. Runs beyond it were made, but some didn't settle or moved atoms too far out for this cell.", "These further numbers aren't settled. Another state at a charge of −1 isn't counted, since a rearrangement reached the far half of the cell before the hybrid's own relaxation. If it is counted, then by HSE06's own states, at +1, 0 and −1, (+1/−1) lies 1.13 eV above the valence-band top."], "on DD-RSH-CAM": ["The defect's levels aren't settled, since at a charge of −1 a rearrangement reached the far half of the cell. Started from the same rearrangement, the perfect supercell gains nothing that matters in PBEsol, so the rearrangement is the defect's own, and reaches too far for this cell. The study goes on without counting those runs of the defect, so none of the numbers below is settled.", "Our DFT code then relaxed the perfect cell and six of the defect's structures in DD-RSH-CAM, on the same lattice. The perfect cell's atoms moved by up to 0.01 Å, which gained 0.03 eV, and the defect's structures were given the same moves beforehand. The valence-band top and the gap of 4.26 eV are DD-RSH-CAM's by our DFT code for the crystal's own cell, whose atoms were relaxed likewise, but on a k-mesh and with its symmetry kept. That widened the gap by 0.04 eV. DD-RSH-CAM's share of exact exchange falls from 100% at short range to 20% at long range, which is the inverse of the crystal's electronic permittivity, and is half way between at 0.3 Å.", "At each structure's end our DFT code searched for a lower electronic state, with the net spin free. The atoms were held in that search, so it can miss a state that is lower only once they have moved. For the states that count it found none more than 0.03 eV lower.", "At a charge of +1 the defect was also relaxed from the structure and spin that it has in HSE06, which gave no clearly lower state that it holds tightly.", "That puts (+1/0) 2.13 eV and (0/−1) 1.93 eV below HSE06's conduction-band bottom.", "At a charge of −1, it has 3 Al at 2.30 to 2.55 Å, 3 N at 2.52 to 2.64 Å and 2 Y at 2.73 to 2.78 Å, and 2 Al atoms have moved 1.2 Å off their sites. At a charge of 0, with one unpaired electron and 58% of the atoms' spin on one N, it has 2 N at 2.23 to 2.56 Å and 2 Al at 2.33 to 2.42 Å, and 2 Al atoms have moved 1.2 Å off their sites. At a charge of +1, it has 1 N at 1.69 Å, and one Al atom has moved 1.0 Å away from it.", "The defect's own relaxation in DD-RSH-CAM gained 0.09 eV at +1, 0.05 eV at 0 and 0.05 eV at −1.", "Its luminescence isn't settled, since its levels aren't, so these numbers are only for information. The atoms then move, by 4.4 amu^½ Å in mass-weighted distance, and give 1.18 eV to phonons, so the emission peaks at 1.03 eV. Of that relaxation, 0.19 eV is the correction for the cell's size, mostly for the ions' polarisation beyond it. The motion and its forces are only those within the cell. By the forces that set off that motion, the phonons' mean energy is 48 meV, and so the Huang–Rhys factor is 25. That makes the band 0.56 eV wide at half its height in the cold, and 0.66 eV at 300 K. The two states' parabolas cross 0.22 eV up, which is the classical barrier to capture without light. Any error in DD-RSH-CAM's gap passes into these energies.", "At a charge of −1 at least one starting structure didn't settle, or moved atoms too far out for this cell, and is left out. The search stops at a charge of −1, though the defect may have room for more electrons. So a level may be missing where the Fermi level is high. Runs beyond it were made, but some didn't settle or moved atoms too far out for this cell.", "These further numbers aren't settled. Another state at a charge of −1 isn't counted, since a rearrangement reached the far half of the cell before the hybrid's own relaxation. If it is counted, then by DD-RSH-CAM's own states, at +1, 0 and −1, (+1/−1) lies 1.53 eV above the valence-band top."]}, "run_times": ["HSE06 single point, with a search for lower states, in our DFT code, 2 runs (72 to 73 atoms): 128 to 175 s each on 8 vCPUs (AMD EPYC).", "HSE06 relaxation, with a search for lower states, in our DFT code, 7 runs (72 to 73 atoms): 117 to 1,179 s each on 8 vCPUs (AMD EPYC, Intel Xeon).", "HSE06 band edges of the host in our DFT code (8 atoms): 15 s on 16 vCPUs (AMD EPYC).", "HSE06 relaxation of the host's own cell in our DFT code (8 atoms): 34 s on 8 vCPUs (AMD EPYC).", "HSE06 band edges of the host in our DFT code (8 atoms): 35 s on 8 vCPUs (Intel Xeon).", "DD-RSH-CAM single point, with a search for lower states, in our DFT code, 2 runs (72 to 73 atoms): 261 to 942 s each on 8 vCPUs (AMD EPYC, Intel Xeon).", "DD-RSH-CAM relaxation, with a search for lower states, in our DFT code, 7 runs (72 to 73 atoms): 179 to 1,985 s each on 8 vCPUs (AMD EPYC, Intel Xeon).", "DD-RSH-CAM band edges of the host in our DFT code (8 atoms): 25 s on 16 vCPUs (AMD EPYC).", "DD-RSH-CAM relaxation of the host's own cell in our DFT code (8 atoms): 42 s on 8 vCPUs (AMD EPYC).", "DD-RSH-CAM band edges of the host in our DFT code (8 atoms): 39 s on 8 vCPUs (AMD EPYC)."]}